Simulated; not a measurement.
{"title": "On α-AlF₃(01-12) with one added AlF₃ unit, Si(CH₃)₄ hands one CH₃ to one Al atom, and leaves with one of the surface's halogen atoms", "sort": "barrier of a ligand exchange", "process": "A model of a step in thermal atomic layer etching. Materials and reagents are varied systematically, so this pair needn't be a known or workable etch.", "equation": "F* + Si(CH₃)₄ → CH₃* + SiF(CH₃)₃", "notation": "A star marks what is bound to the surface. Each gas is the one written molecule, though some would condense or form dimers, as those of Al and Ga do strongly.", "surface": "α-AlF₃(01-12) with one added AlF₃ unit. The reacting atom is the added Al. It starts with 5 F as neighbours, of which 1 F is terminal. Only paths that hand the ligand to that atom were searched.", "series": [{"series": "On fluorides and fluorinated surfaces, Si(CH₃)₄ hands one CH₃ to a metal atom, and leaves with one of the surface's halogen atoms", "what_changes": "the surface", "here": "α-AlF₃(01-12) with one added AlF₃ unit"}, {"series": "On surfaces of AlF₃, Si(CH₃)₄ hands one CH₃ to a metal atom, and leaves with one of the surface's halogen atoms", "what_changes": "the face or the site", "here": "α-AlF₃(01-12) with one added AlF₃ unit"}, {"series": "On α-AlF₃(01-12) with one added AlF₃ unit, a reagent hands one CH₃ to one Al atom, and leaves with one of the surface's halogen atoms", "what_changes": "the reagent", "here": "Si(CH₃)₄"}, {"series": "On α-AlF₃(01-12) with one added AlF₃ unit, Si(CH₃)₃L hands one L to one Al atom, and leaves with one of the surface's halogen atoms", "what_changes": "the ligand L", "here": "CH₃"}, {"series": "On α-AlF₃(01-12) with one added AlF₃ unit, SiL₄ hands one L to one Al atom, and leaves with one of the surface's halogen atoms", "what_changes": "the ligand L", "here": "CH₃"}], "method": {"slab": "The slab was cut from the crystal, at r²SCAN+rVV10's lattice, as a stoichiometric and nonpolar one whose ending the learned potential PET-MAD chose. Both its sides were relaxed in r²SCAN+rVV10 before its lowest atoms were held. One formula unit was then put on top, in the lowest place that the potential found, as a model of a rough surface. For this record DFT relaxed all but the 56 held atoms of the slab's 196 (Al₄₉F₁₄₇), in a periodic cell of 13.87 by 13.87 Å at 88° (1.92 nm²) that is 30 Å high.", "dft": "Plane-wave PAW DFT, with a cutoff of 570 eV (around which the plane waves fade out), the Γ point alone, Gaussian smearing of 0.02 eV and a dipole correction. Each gas is one molecule in a box, at the same cutoff. Structures were converged on r²SCAN+rVV10's own forces, to 0.03 eV/Å unless a doubt says otherwise, by our optimiser, in which a learned potential only chooses the next point. Each energy is then a single point with a search for lower electronic states, magnetic ones included. The values in HSE06-D3(BJ), rev-vdW-DF2, RPBE and ωB97M-V are such single points on r²SCAN+rVV10's structures, and not those methods' own minima or saddles. RPBE has no dispersion term, so can put a state that dispersion binds, as it does a large adsorbed molecule, far too high.", "search": "Paths were searched with the potential PET-MAD (PET-MAD-S 1.6, learned from r²SCAN without spin), with D3(BJ) added. From 60 choices of reacting atoms it relaxed 209 poses with the bonds half made, tried to climb from 38 of them to saddles, and drove the bonds from 20 other starts, and found 42 paths, repeats included. The choices were of these sorts: Si goes to a terminal F of the same Al atom; Si goes to a bridging F of the same Al atom; Si goes to a bridging F that isn't bonded to that Al atom. 3 of the lowest paths were then tried in DFT. The record gives one that runs downhill from the gas if there is one, and otherwise the lowest, preferring those without side reactions. Each saddle has a negative curvature in DFT, and was followed down on both sides. A lower path, or another reaction altogether, may exist. Any barrier between the gas and the path's start wasn't searched for in DFT. Where a path's products lie above its saddle, it was ranked mostly by their energy in the potential. The potential also searched for deeper bound states, from about 30 starts in which the ligand had already passed. In r²SCAN+rVV10, none had a rise to the products over 0.1 eV above the path's largest.", "zero_point_terms": "They are harmonic, from the vibrations of 20 atoms at and around the reacting bonds, with all the others held. None is given for a value whose free molecule isn't wholly among those atoms.", "warnings": "The optimiser's points go through the program's interface for dynamics, which can warn of a trajectory's energy whenever the search jumps to an unrelated structure. A real change of electronic state at a given structure shows against its single point, and is then listed as a doubt."}, "known_errors": ["This sort missed our check against the temperatures at which chlorosilanes begin to exchange Cl for F on fluoride powders, which tests only an order. Over 14 cases, the path's highest point over the free reagent in r²SCAN+rVV10 put 16 of 22 like pairs (73%) in the measured order, where the mark was 75% and chance gives 50%. No other reagent or sort of surface was tested. Si(CH₃)₄, which doesn't react, lay above SiCl₄ on 5 of the 5 fluorides that have both values, where the mark was 5 of 6. No single step's measured barrier was found.", "A search with twice the effort and another seed led DFT to a highest saddle or a product over 0.1 eV lower in 8 of 28 repeated cases (by up to 1.19 eV), and to another sort of outcome in 3. On bare oxides alone, it found a lower one in 4 of 7. A finer k-mesh changed 14 cases' energies by 0.003 eV on average (0.4% of their mean size), and by at most 0.01.", "Molecules and crystals passed our check of the changes between like cases, against measured or tabulated enthalpies, which include the vibrations that these energies lack. r²SCAN+rVV10's mean errors, with their shares of the enthalpies' mean size, were 0.17 eV (5%) for 19 sublimations of halides, 0.10 eV (9%) for 13 gaseous dimers and adducts, 0.31 eV (33%) for 9 gas reactions that each exchange two to four F for Cl (half of it from InF₃ alone) and 0.33 eV (35%) for 4 reactions that form gaseous acetylacetonates. In the first two groups its values mostly lie above the enthalpies. On r²SCAN+rVV10's structures the four shares were 4, 8, 50 and 52% in HSE06-D3(BJ); 11, 10, 39 and 46% in rev-vdW-DF2; 43, 42, 41 and 53% in RPBE; 4, 5, 35 and 24% in ωB97M-V.", "Energies are electronic ones, extrapolated to no smearing, with no zero-point, thermal or entropy terms and no spin–orbit coupling. They hold for this slab and coverage, and the slab's size wasn't varied for this case."], "doubts": ["Some of these results are doubtful; see the notes after them."], "reacting_bonds": {"site_and_mechanism": "Si goes to a bridging F of the same Al atom", "bonds_to_form": ["C206–Al193", "Si197–F196"], "bonds_to_break": ["Si197–C206"], "bonds_free_to_break_or_stay": ["F196–Al34", "F196–Al193"]}, "outcome": "Two saddles were found on the path. The step's largest rise is from the path's end to the products apart.", "values": [{"quantity": "barrier", "definition": "The energy of saddle 2 less that of the adsorbed complex. It's the path's largest rise from a minimum to a later saddle. The path itself starts 0.20 eV above the latter, and no barrier between those two was calculated.", "eV": {"r²SCAN+rVV10": 1.57, "HSE06-D3(BJ)": 1.55, "rev-vdW-DF2": 1.32, "RPBE": 1.3, "ωB97M-V": 1.47}, "agreement": "The slab's 4 methods with dispersion span 0.25 eV, or 16% of r²SCAN+rVV10's value.", "zero_point_term_to_add_eV": {"r²SCAN+rVV10": -0.05}}, {"quantity": "saddle's energy from the gas", "definition": "The energy of saddle 2 less that of the reactants apart. It's negative where the saddle lies below the gas's level.", "eV": {"r²SCAN+rVV10": 0.65, "HSE06-D3(BJ)": 0.67, "rev-vdW-DF2": 0.6, "RPBE": 1.47, "ωB97M-V": 0.59}, "agreement": "The slab's 4 methods with dispersion agree on the sign, and span 0.08 eV, or 12% of r²SCAN+rVV10's value. RPBE, without dispersion, has the same sign as r²SCAN+rVV10."}, {"quantity": "reverse barrier", "definition": "The energy of saddle 2 less that of the path's end. It's the largest such rise on the way back from the path's end.", "eV": {"r²SCAN+rVV10": 1.66, "HSE06-D3(BJ)": 1.69, "rev-vdW-DF2": 1.56, "RPBE": 1.66, "ωB97M-V": 1.66}, "agreement": "The slab's 4 methods with dispersion span 0.13 eV, or 8% of r²SCAN+rVV10's value.", "zero_point_term_to_add_eV": {"r²SCAN+rVV10": -0.02}}, {"quantity": "largest rise", "definition": "Each method's own largest rise from one state to a later one, between the reactants and the products, among the states that it calculated. In r²SCAN+rVV10 it's from the path's end to the products apart.", "eV": {"r²SCAN+rVV10": 1.63, "HSE06-D3(BJ)": 1.55, "rev-vdW-DF2": 1.38, "RPBE": 1.47, "ωB97M-V": 1.61}, "agreement": "The slab's 4 methods with dispersion span 0.25 eV, or 15% of r²SCAN+rVV10's value."}, {"quantity": "adsorption energy", "definition": "The energy of the adsorbed complex less that of the reactants apart. It's negative where the gas binds, before it reacts. Only places near the reacting sites were searched.", "eV": {"r²SCAN+rVV10": -0.92, "HSE06-D3(BJ)": -0.88, "rev-vdW-DF2": -0.72, "RPBE": 0.17, "ωB97M-V": -0.88}, "agreement": "The slab's 4 methods with dispersion agree on the sign, and span 0.20 eV, or 22% of r²SCAN+rVV10's value. RPBE, without dispersion, has the opposite sign to r²SCAN+rVV10."}, {"quantity": "reaction energy", "definition": "The energy of the products apart less that of the reactants apart. It's negative where the step releases energy. The surface after was relaxed from this path's end, and may not be in its lowest form.", "eV": {"r²SCAN+rVV10": 0.62, "HSE06-D3(BJ)": 0.52, "rev-vdW-DF2": 0.42, "RPBE": 0.16, "ωB97M-V": 0.54}, "agreement": "The slab's 4 methods with dispersion agree on the sign, and span 0.20 eV, or 32% of r²SCAN+rVV10's value. RPBE, without dispersion, has the same sign as r²SCAN+rVV10."}, {"quantity": "reaction energy before anything leaves", "definition": "The energy of the path's end less that of the reactants apart.", "eV": {"r²SCAN+rVV10": -1.01, "HSE06-D3(BJ)": -1.01, "rev-vdW-DF2": -0.96, "RPBE": -0.19, "ωB97M-V": -1.07}, "agreement": "The slab's 4 methods with dispersion agree on the sign, and span 0.11 eV, or 11% of r²SCAN+rVV10's value. RPBE, without dispersion, has the same sign as r²SCAN+rVV10."}, {"quantity": "desorption energy of what leaves", "definition": "The energy of the products apart less that of the path's end. It includes the surface's relaxation afterwards, and no barrier to it was searched for.", "eV": {"r²SCAN+rVV10": 1.63, "HSE06-D3(BJ)": 1.53, "rev-vdW-DF2": 1.38, "RPBE": 0.35, "ωB97M-V": 1.61}, "agreement": "The slab's 4 methods with dispersion agree on the sign, and span 0.25 eV, or 15% of r²SCAN+rVV10's value. RPBE, without dispersion, has the same sign as r²SCAN+rVV10."}, {"quantity": "reaction energy once the surface has settled", "definition": "The same equation's energy, with the surface after in the lowest form that a separate search found for the ligand on that atom. It was relaxed by DFT, at a cutoff of 570 eV throughout, and no path to it was calculated. This record's doubts don't cover that form.", "eV": {"r²SCAN+rVV10": 0.17, "rev-vdW-DF2": 0.14, "RPBE": 0.13, "HSE06-D3(BJ)": 0.16, "ωB97M-V": 0.13}, "agreement": "The slab's 4 methods with dispersion agree on the sign, and span 0.04 eV, or 24% of r²SCAN+rVV10's value. RPBE, without dispersion, has the same sign as r²SCAN+rVV10."}], "notes": ["Where two minima follow each other on the path, the saddle between them wasn't located. They can differ in conformation or in bonding."], "states": {"about": "All of these are r²SCAN+rVV10's, unless a key names another method. An atom's number is its place in the cell, and a bonded neighbour is any atom within about 1.3 times the sum of the covalent radii, which at a saddle can be a mere contact. Energies count from the surface before the step, with any arriving gas far away. An imaginary wavenumber is from DFT's curvature along a direction that the optimiser's model gave, so its size is a lower limit. Stiff vibrations are the harmonic ones above 1300 cm⁻¹, of the atoms around the reacting bonds alone. A slab's gap and edges are those of the whole thin slab at its k-points, surface states and underside included, so they aren't the material's own. Where a molecule has no bound empty level, its LUMO is a state of its box. The dipole is the whole cell's, and is positive where its positive end is on top.", "in_order": [{"state": "the surface before the step", "is": "a minimum", "lengths_Å": {"F196–Al34": 1.83, "F196–Al193": 1.84}, "bonded_neighbours_Å": {"Al193": "F195 1.63, F181 1.83, F196 1.84, F194 1.84, F183 1.85", "F196": "Al34 1.83, Al193 1.84"}, "bader_charges_e": {"Al34": 2.66, "Al193": 2.64, "F196": -0.88}, "gap_eV": {"r²SCAN+rVV10": 6.67, "HSE06-D3(BJ)": 8.11}, "band_edges_from_the_vacuum_eV": {"r²SCAN+rVV10": {"highest_filled": -9.94, "lowest_empty": -3.27}, "HSE06-D3(BJ)": {"highest_filled": -11.13, "lowest_empty": -3.02}}, "dipole_e_Å": 0.18}, {"state": "the arriving gas", "is": "a molecule of SiC₄H₁₂", "lengths_Å": {"Si197–C206": 1.87}, "stiff_vibrations_per_cm": [1455, 1456, 3019, 3097, 3097], "bonded_neighbours_Å": {"Si197": "C206 1.87, C210 1.87, C198 1.87, C202 1.87", "C206": "H209 1.09, H207 1.09, H208 1.09, Si197 1.87"}, "bader_charges_e": {"Si197": 2.94, "C206": -0.72}, "homo_lumo_gap_eV": {"r²SCAN+rVV10": 7.08, "HSE06-D3(BJ)": 7.36}}, {"state": "the adsorbed complex", "is": "a minimum off the path, the lowest that was found with the gas whole, which may lie at another site", "energy_eV": -0.92, "lengths_Å": {"Si197–C206": 1.86, "C198–Al42": 2.3, "H200–Al42": 2.21}, "stiff_vibrations_per_cm": [1452, 1457, 3026, 3103, 3110], "bonded_neighbours_Å": {"Al42": "F167 1.77, F164 1.80, F168 1.80, F165 1.81, F166 1.82, C198 2.30", "Si197": "C206 1.86, C210 1.86, C202 1.86, C198 1.93", "C198": "H201 1.09, H199 1.09, H200 1.09, Si197 1.93, Al42 2.30", "H200": "C198 1.09", "C206": "H207 1.09, H209 1.09, H208 1.09, Si197 1.86"}, "bader_charges_e": {"Al42": 2.64, "Si197": 2.93, "C198": -0.95, "H200": 0.09, "C206": -0.76, "sum over the atoms from the gas": 0.08}, "gap_eV": {"r²SCAN+rVV10": 5.25, "HSE06-D3(BJ)": 6.14}, "dipole_e_Å": 0.86, "other_bonds_since_the_reactants": "Al42–C198 formed"}, {"state": "the path's start", "is": "a minimum", "energy_eV": -0.72, "lengths_Å": {"C206–Al193": 4.8, "Si197–F196": 5.49, "Si197–C206": 1.86, "F196–Al34": 1.83, "F196–Al193": 1.84}, "other_bonds_since_the_reactants": "Al44–C202 formed"}, {"state": "intermediate 1", "is": "a minimum", "energy_eV": 0.28, "lengths_Å": {"C206–Al193": 2.35, "Si197–F196": 3.52, "Si197–C206": 1.92, "F196–Al34": 1.69, "F196–Al193": 3.4}}, {"state": "saddle 1", "is": "a saddle", "energy_eV": 0.52, "lengths_Å": {"C206–Al193": 2.11, "Si197–F196": 3.51, "Si197–C206": 1.96, "F196–Al34": 1.7, "F196–Al193": 3.36}, "angles_deg": {"Si197–C206–Al193": 164, "F196–Al193–C206": 57, "C206–Si197–F196": 54, "Al34–F196–Si197": 127, "Al193–F196–Si197": 72}, "imaginary_wavenumber_per_cm": 126, "stiff_vibrations_per_cm": [1345, 1430, 2890, 3087, 3153], "bonded_neighbours_Å": {"Al193": "F195 1.64, F194 1.75, F181 1.77, C206 2.11", "F196": "Al34 1.70", "Si197": "C210 1.85, C202 1.86, C198 1.86, C206 1.96", "C206": "H208 1.09, H209 1.09, H207 1.10, Si197 1.96, Al193 2.11"}, "bader_charges_e": {"Al34": 2.66, "Al193": 2.59, "F196": -0.87, "Si197": 2.92, "C206": -1.01}, "gap_eV": {"r²SCAN+rVV10": 5.83, "HSE06-D3(BJ)": 6.71}, "dipole_e_Å": 1.33, "other_bonds_since_the_reactants": "F183–Al193 parted"}, {"state": "intermediate 2", "is": "a minimum", "energy_eV": 0.01, "lengths_Å": {"C206–Al193": 2.03, "Si197–F196": 3.46, "Si197–C206": 2.01, "F196–Al34": 1.71, "F196–Al193": 3.61}, "other_bonds_since_the_reactants": "F183–Al193 parted"}, {"state": "saddle 2", "is": "a saddle", "energy_eV": 0.65, "lengths_Å": {"C206–Al193": 1.95, "Si197–F196": 2.57, "Si197–C206": 2.83, "F196–Al34": 1.73, "F196–Al193": 3.78}, "angles_deg": {"Si197–C206–Al193": 148, "F196–Al193–C206": 50, "C206–Si197–F196": 66, "Al34–F196–Si197": 138, "Al193–F196–Si197": 91}, "imaginary_wavenumber_per_cm": 104, "stiff_vibrations_per_cm": [1403, 1459, 2934, 3103, 3161], "bonded_neighbours_Å": {"Al193": "F195 1.64, F194 1.76, F181 1.77, C206 1.95", "F196": "Al34 1.73", "Si197": "C210 1.82, C202 1.83, C198 1.85", "C206": "H208 1.09, H209 1.09, H207 1.10, Al193 1.95"}, "bader_charges_e": {"Al34": 2.66, "Al193": 2.55, "F196": -0.87, "Si197": 2.83, "C206": -0.74}, "gap_eV": {"r²SCAN+rVV10": 5.11, "HSE06-D3(BJ)": 5.96}, "dipole_e_Å": 1.67, "other_bonds_since_the_reactants": "F183–Al193 parted"}, {"state": "the path's end", "is": "a minimum", "energy_eV": -1.01, "lengths_Å": {"C206–Al193": 1.92, "Si197–F196": 1.72, "Si197–C206": 4.42, "F196–Al34": 1.85, "F196–Al193": 4.62}, "stiff_vibrations_per_cm": [1446, 1452, 3033, 3099, 3112], "bonded_neighbours_Å": {"Al193": "F195 1.66, F194 1.77, F181 1.83, C206 1.92", "F196": "Si197 1.72, Al34 1.85", "Si197": "F196 1.72, C210 1.84, C202 1.84, C198 1.84", "C206": "H209 1.09, H207 1.09, H208 1.09, Al193 1.92"}, "bader_charges_e": {"Al34": 2.66, "Al193": 2.54, "F196": -0.91, "Si197": 3.02, "C206": -0.77}, "gap_eV": {"r²SCAN+rVV10": 5.71, "HSE06-D3(BJ)": 6.68}, "dipole_e_Å": 1.24, "other_bonds_since_the_reactants": "F183–Al193 parted"}, {"state": "the surface after the step", "is": "a minimum", "lengths_Å": {"C206–Al193": 1.91}, "stiff_vibrations_per_cm": [1445, 1448, 3026, 3100, 3106], "bonded_neighbours_Å": {"Al193": "F195 1.65, F194 1.78, F181 1.83, C206 1.91", "C206": "H208 1.09, H207 1.09, H209 1.09, Al193 1.91"}, "bader_charges_e": {"Al34": 2.66, "Al193": 2.54, "C206": -0.78}, "gap_eV": {"r²SCAN+rVV10": 5.26, "HSE06-D3(BJ)": 6.24}, "band_edges_from_the_vacuum_eV": {"r²SCAN+rVV10": {"highest_filled": -8.31, "lowest_empty": -3.05}, "HSE06-D3(BJ)": {"highest_filled": -9.03, "lowest_empty": -2.8}}, "dipole_e_Å": 0.4, "other_bonds_since_the_reactants": "F183–Al193 parted"}, {"state": "the leaving gas", "is": "a molecule of SiC₃H₉F", "lengths_Å": {"Si197–F196": 1.61}, "bonded_neighbours_Å": {"F196": "Si197 1.61", "Si197": "F196 1.61, C210 1.86, C198 1.86, C202 1.86"}, "bader_charges_e": {"F196": -0.88, "Si197": 3.06}, "homo_lumo_gap_eV": {"r²SCAN+rVV10": 7.31, "HSE06-D3(BJ)": 7.63}}]}, "structures": {"about": "Positions in Å of the reacting groups and the atoms that hold them, with the vacuum along +z. The minima and saddles are r²SCAN+rVV10's. The slab is periodic in its plane, so two bonded atoms may be printed a cell apart."}, "notes_on_the_results": {"doubts": ["Intermediate 1 lies 1.00 eV above the path's start. No path up to it was converged, so a higher saddle may lie there.", "In the adsorbed complex, from which the barrier counts, the gas is bonded to Al42 and not to the reacting site. It binds there by 0.92 eV in r²SCAN+rVV10, so much of that value may be its release, and not the reaction's own barrier.", "This path leaves the surface 0.45 eV above its lowest form, so its reaction energy, and any rise to its products, overstate what the exchange has to cost."]}, "run_times": ["search for a molecule's low forms with the learned potential OrbMol-v2, 2 runs (14 to 17 atoms): 22 to 34 s each on 8 vCPUs (AMD EPYC).", "search for the step's paths with the learned potential PET-MAD and D3(BJ) (213 atoms): 11,941 s on 16 vCPUs (AMD EPYC).", "r²SCAN+rVV10 relaxation, with the learned potential PET-MAD choosing the steps, 11 runs (196 to 213 atoms): 115 to 543 s each on 16 vCPUs (AMD EPYC, Intel Xeon).", "r²SCAN+rVV10 single point, with a search for lower electronic states, 17 runs (196 to 213 atoms): 101 to 255 s each on 16 vCPUs (AMD EPYC, Intel Xeon).", "r²SCAN+rVV10 relaxation of a molecule in the DFT code, with the learned potential PET-MAD choosing the steps, 3 runs (14 to 17 atoms): 24 to 51 s each on 8 vCPUs (AMD EPYC).", "r²SCAN+rVV10 single point of a molecule in the DFT code, with a search for lower electronic states, 5 runs (14 to 17 atoms): 28 to 65 s each on 8 vCPUs (AMD EPYC).", "r²SCAN+rVV10 search for saddles and their ends in the DFT code, with the learned potential PET-MAD choosing the steps (213 atoms): 4,695 s on 16 vCPUs (AMD EPYC).", "rev-vdW-DF2 single point of a molecule in the DFT code, with a search for lower electronic states, 4 runs (14 to 17 atoms): 20 to 41 s each on 8 vCPUs (AMD EPYC).", "RPBE single point of a molecule in the DFT code, with a search for lower electronic states, 4 runs (14 to 17 atoms): 11 to 24 s each on 8 vCPUs (AMD EPYC).", "HSE06-D3(BJ) single point of a molecule in the DFT code, with a search for lower electronic states, 3 runs (14 to 17 atoms): 28 to 38 s each on 8 vCPUs (AMD EPYC).", "ωB97M-V single point of a molecule in the DFT code, with a search for lower electronic states, 2 runs (14 to 17 atoms): 81 to 129 s each on 8 vCPUs (AMD EPYC).", "rev-vdW-DF2 single point, with a search for lower electronic states, 3 runs (196 to 199 atoms): 75 to 110 s each on 16 vCPUs (AMD EPYC).", "RPBE single point, with a search for lower electronic states, 3 runs (196 to 199 atoms): 74 to 93 s each on 16 vCPUs (AMD EPYC, Intel Xeon).", "HSE06-D3(BJ) single point, with a search for lower electronic states, 3 runs (196 to 199 atoms): 17 to 22 s each on one H200.", "ωB97M-V single point, with a search for lower electronic states (196 atoms): 44 s on one H100.", "rev-vdW-DF2 single points on 5 structures in the DFT code, with a search for lower electronic states (213 atoms): 567 s on 16 vCPUs (AMD EPYC).", "RPBE single points on 5 structures in the DFT code, with a search for lower electronic states (213 atoms): 389 s on 16 vCPUs (AMD EPYC).", "HSE06-D3(BJ) single points on 5 structures in the DFT code, with a search for lower electronic states (213 atoms): 96 s on one H200.", "ωB97M-V single points on 5 structures in the DFT code, with a search for lower electronic states (213 atoms): 227 s on one H200.", "r²SCAN+rVV10 force constants by finite differences in the DFT code, 6 runs (196 to 213 atoms): 1,535 to 3,319 s each on 16 vCPUs (AMD EPYC, Intel Xeon).", "r²SCAN+rVV10 force constants by finite differences in the DFT code, 2 runs (14 to 17 atoms): 197 to 221 s each on 8 vCPUs (AMD EPYC).", "search for bound states with the learned potential PET-MAD and D3(BJ) (213 atoms): 709 s on 16 vCPUs (Intel Xeon).", "ωB97M-V single point, with a search for lower electronic states, 2 runs (196 to 199 atoms): 52 to 60 s each on one H200.", "search for low forms with the learned potential PET-MAD and D3(BJ) (199 atoms): 2,636 s on 16 vCPUs (Intel Xeon).", "r²SCAN+rVV10 relaxation of a molecule in the DFT code, with the learned potential OrbMol-v2 choosing the steps, 2 runs (14 to 17 atoms): 19 to 21 s each on 16 vCPUs (AMD EPYC).", "HSE06-D3(BJ) single point of a molecule in the DFT code, with a search for lower electronic states (17 atoms): 10 s on one H200.", "ωB97M-V single point of a molecule in the DFT code, with a search for lower electronic states, 2 runs (14 to 17 atoms): 18 s each on one H200.", "a run of the DFT code that needed more memory (14 atoms): 55 s on 8 vCPUs (AMD EPYC)."]}